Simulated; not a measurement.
{"formula": "Na2CeNpTe4", "space_group": "P2/m", "property": "magnetic ground state among collinear orders", "method": {"name": "r²SCAN+rVV10", "program": "dft", "known_error": "On compounds of Ce, Yb and the actinides in our tests, it told rightly whether a magnet has a net moment or is an antiferromagnet in 29 of 41, and gave moments to 30 of 43 that have no magnetic order."}, "notes": ["The moments are spins alone, and a site's is that within a sphere whose radius is about 0.4 of its atom's shortest bond.", "A label such as Te1 counts that element's sites, in the structure's order.", "The values with spin–orbit coupling rest on a further run, with no atom moved and the spins started along c. All the others leave it out. A small change in Ce's spin doesn't show that the coupling matters little.", "r²SCAN leaves the 4f electron of trivalent Ce at the Fermi level, which can make an insulator a metal. A partly filled 4f shell has several states in r²SCAN, and a calculation can end in one that is up to 0.1 eV per atom above the lowest.", "A partly filled 5f shell has several states in r²SCAN, and a calculation can end in one that is up to 0.1 eV per atom above the lowest, with another gap and another ranking of the magnetic orders.", "The moments on neptunium are the spins alone, without the orbital moment, which opposes the spin and is usually as large or larger. The real moments on neptunium, and their order, may be quite different, or they may vanish.", "With spin–orbit coupling a gap in r²SCAN+rVV10 is usually too narrow, so it needn't be nearer the real one than the gap without.", "The moment on Ce is the spin alone, without the orbital moment, which opposes the spin and is usually larger."], "caution": "Some of these results are doubtful; see the notes after them.", "values": {"magnetic_order": "ferromagnetic", "kind_of_order_is_decided_in_this_method": false, "net_moment_μB_per_formula_unit": 5.0, "magnetisation_T": 0.22, "site_moments_μB": {"Ce": 1.06, "Np": 3.84, "Te1": -0.03, "Te2": -0.04}, "with_spin_orbit": {"sizes_of_spin_moments_μB": {"Ce": 1.05, "Np": 3.7}, "net_spin_moment_μB_per_formula_unit": 4.88}, "without_it_on_the_same_k_points": {"sizes_of_spin_moments_μB": {"Ce": 1.06, "Np": 3.83}, "net_spin_moment_μB_per_formula_unit": 5.0}, "list_of_orders": [{"order": "parallel spins with another filling of the orbitals", "energy_meV_per_magnetic_atom": -104}, {"order": "spins opposed in all of the Np–Np pairs at 4.54 Å, none of the Ce–Ce pairs at 7.85 Å and half of the Ce–Np pairs at 4.55 Å", "energy_meV_per_magnetic_atom": -99}, {"order": "spins opposed in none of the Np–Np pairs at 4.54 Å, all of the Ce–Ce pairs at 7.85 Å and half of the Ce–Np pairs at 4.55 Å", "energy_meV_per_magnetic_atom": -97}, {"order": "parallel spins", "energy_meV_per_magnetic_atom": 0}]}, "structure": {"cell": {"a": 7.884, "b": 4.539, "c": 7.85, "beta": 109.44}, "sites": [["Na", "1a", 0, 0, 0], ["Na", "1e", 0.5, 0.5, 0], ["Ce", "1f", 0, 0.5, 0.5], ["Np", "1g", 0.5, 0, 0.5], ["Te", "2m", 0.2503, 0, 0.7431], ["Te", "2n", 0.2546, 0.5, 0.2578]], "relaxed_in": "r²SCAN+rVV10", "starting_structure": "a calculated one from the Alexandria database"}, "ground_state": {"method": "r²SCAN+rVV10", "program": "dft", "energy_above_hull_meV_per_atom": 0}, "notes_on_the_results": {"notes": ["By their coarse meshes of k-points, the list's energies can be several meV off.", "The magnetic order is undecided, since the states that were compared may fill their orbitals differently. The values are for the one that ends lowest.", "This is the lowest state found from seven collinear starts. The list's distances and energies, per Ce or Np atom, are from rougher runs with fewer k-points, on the structure relaxed from parallel spins. With the two compared states relaxed and with the full k-points, the best other state lies 31 meV per Ce or Np atom higher. The list leaves out further states, from −93 up.", "Started afresh as the opposed orders were, parallel spins lie at −97 meV per Ce or Np atom too, with another filling of the orbitals. So the differences from parallel spins in the list aren't couplings of the spins, and the order is in doubt.", "Beside the open 4f shell of trivalent Ce, the gap in r²SCAN+rVV10 usually opens at the 4f levels, and one of this size was typically a third of HSE06's in our tests."]}}